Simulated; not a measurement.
{"formula": "Ca2OClF", "space_group": "C2/m", "property": "relaxed structure and formation energy", "method": {"name": "r²SCAN", "program": "dft", "known_error": "On oxides and halides in our tests, it missed measured formation enthalpies by 0.07 eV per atom and volumes by 1% on average. Its competing phases and elements may have used any of our builds. Put on one zero, their energies agreed within 0.13 meV per atom in nine of ten, but about one magnetic run in fifty ended in another state."}, "notes": ["A learned potential took the relaxation's first steps, and DFT finished it. No distortion of lower symmetry was looked for, except any that an order of spins or orbitals brings, so the crystal may be unstable against one.", "The hull is built from a list of measured and predicted phases of these elements, in the same method. Most of those were relaxed by a learned potential and then loosely by DFT, which in a few left the potential's cell as it was.", "A label such as Ca1 counts that element's sites, in the structure's order.", "The formation energy is relative to fcc Ca, O₂ molecules, Cl₂ molecules and F₂ molecules.", "Our list of phases has no other structure of this formula, so none was compared.", "The gap in r²SCAN is typically 20 to 30% too narrow, by our tests."], "values": {"formation_energy_eV_per_atom": -3.332, "energy_above_hull_meV_per_atom": 67, "cohesive_energy_eV_per_atom": 5.17, "band_gap_eV": 4.49, "gap_is_direct": false, "least_direct_gap_eV": 4.51, "density_g_per_cm3": 2.69, "volume_Å3_per_atom": 18.58, "magnetic_order": "none", "dimensions_of_bonding": 3, "is_polar": false, "nearest_neighbours_Å": {"Ca–O": 2.12, "Ca–F": 2.27, "Ca–Cl": 2.88}, "neighbours": {"Ca1": "1 O at 2.12 Å, 2 F at 2.27 Å and 3 Cl (2 at 2.88 and 1 at 2.93 Å)", "Ca2": "3 O (2 at 2.25 and 1 at 2.27 Å), 2 F at 2.37 and 2.60 Å and 2 Cl at 3.13 Å", "O": "4 Ca (1 at 2.12, 2 at 2.25 and 1 at 2.27 Å)", "Cl": "5 Ca (2 at 2.88, 1 at 2.93 and 2 at 3.13 Å)", "F": "4 Ca (2 at 2.27, 1 at 2.37 and 1 at 2.60 Å)"}, "shortest_distances_of_other_pairs_Å": {"Ca–Ca": 3.32}, "lowest_mixture_of_other_formulas": [{"formula": "CaClF", "space_group": "P4/nmm", "share_of_atoms": 0.6, "formation_energy_eV_per_atom": -3.52, "structure_is_from": "the Materials Project"}, {"formula": "CaO", "space_group": "Fm-3m", "share_of_atoms": 0.4, "formation_energy_eV_per_atom": -3.219, "structure_is_from": "the Materials Project"}], "energy_above_that_mixture_meV_per_atom": 67}, "structure": {"cell": {"a": 13.116, "b": 3.865, "c": 9.408, "beta": 128.79}, "sites": [["Ca", "4i", 0.069, 0, 0.3128], ["Ca", "4i", 0.3182, 0, 0.9368], ["O", "4i", 0.1339, 0, 0.9101], ["Cl", "4i", 0.3259, 0, 0.3995], ["F", "4i", 0.4288, 0, 0.8121]], "relaxed_in": "r²SCAN", "before_relaxation": {"source": "a calculated one from the Alexandria database", "space_group": "C2/m", "cell": {"a": 13.312, "b": 3.893, "c": 9.577, "beta": 129.19}, "sites": [["Ca", "4i", 0.0694, 0, 0.3113], ["Ca", "4i", 0.3169, 0, 0.9366], ["O", "4i", 0.134, 0, 0.9105], ["Cl", "4i", 0.3281, 0, 0.4044], ["F", "4i", 0.4265, 0, 0.8116]]}}, "notes_on_the_results": {"notes": ["Through its 1 O, 3 Cl and 2 F, Ca1 shares edges with 9 Ca, and corners with 3 Ca (Ca–O/Cl–Ca 135 to 174°). Through its 3 O, 2 Cl and 2 F, Ca2 shares edges with 10 Ca, and corners with 3 Ca.", "No moments survive from a start with parallel spins.", "The band gap is indirect, from a point near k = (0.92, 0.42, −0.46) to Γ. The least direct gap lies at Γ. Here k is in the reciprocal axes of the conventional cell."]}, "run_times": {"relaxation_and_ground_state": ["The learned potential PET-MAD, first guess at the structure, which DFT may not use (10 atoms): 18 s on 4 vCPUs (AMD EPYC).", "r²SCAN single point, 2 runs (10 atoms): 17 s (48 k-points, spin-polarised) and 23 s (225 k-points) on 4 vCPUs (Intel Xeon).", "r²SCAN relaxation (10 atoms, 48 k-points, 5 steps): 14 s on 4 vCPUs (Intel Xeon).", "r²SCAN single point with band energies (10 atoms, 48 k-points, bands at 115 k-points): 10 s on 16 vCPUs (Intel Xeon).", "r²SCAN single point with band energies (10 atoms, 48 k-points, bands at 25 k-points): 10 s on 4 vCPUs (Intel Xeon).", "Together these used 8.1 vCPU-minutes."]}}